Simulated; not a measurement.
{"formula": "Li3CoO3", "space_group": "P-1", "property": "refractive index and optical absorption", "method": {"name": "r²SCAN+U by independent particles, moved to HSE06's gap, without excitons, local fields, phonons or spin–orbit coupling", "program": "dft", "known_error": "We have no test on magnets, and in our tests on 54 other crystals with direct gaps over 1.2 eV, it missed the refractive index measured below the gap by 3% on average."}, "notes": ["In a magnet one shift for all transitions is crude, and those within an ion's own shell, which colour many such crystals, are missing.", "The onsets share the error of HSE06's gap. In our tests on 44 magnetic insulators of 3d metals, HSE06 missed the measured gap, mostly an edge of absorption, by 0.7 eV on average, and was usually too wide.", "The remaining notes are on the crystal's structure and ground state.", "In our tests on oxides, the gap in r²SCAN with a U missed measured ones by 0.5 eV on average, and was about as often too wide as too narrow.", "r²SCAN+U can choose the wrong magnetic order, or give one to a crystal that really has none."], "structure": {"cell": {"a": 5.151, "b": 5.267, "c": 5.635, "alpha": 62.54, "beta": 89.42, "gamma": 88.14}, "sites": [["Li", "2i", 0.0491, 0.2563, 0.5003], ["Li", "2i", 0.3776, 0.0048, 0.2939], ["Li", "2i", 0.3994, 0.5213, 0.6905], ["Co", "2i", 0.161, 0.7062, 0.0001], ["O", "2i", 0.2092, 0.3275, 0.0131], ["O", "2i", 0.252, 0.6299, 0.3378], ["O", "2i", 0.2643, 0.9195, 0.6613]], "relaxed_in": "r²SCAN+U (U = 2.3 eV on Co)", "starting_structure": "a calculated one from the Alexandria database"}, "values": {"refractive_index_at_long_wavelengths": 1.9, "electronic_permittivity": 3.6, "refractive_index_at_589_nm": 1.97, "refractive_index_at_589_nm_by_polarisation": {"at 41° from a": 1.83, "at 39° from b": 1.99, "nearly perpendicular to the ab plane": 2.09}, "birefringence_at_long_wavelengths": 0.22, "birefringence_at_589_nm": 0.26, "abbe_number": 15, "onset_of_direct_absorption_at_1_per_μm_eV": 3.47, "onset_above_band_gap_eV": 0.13, "onset_of_direct_absorption_at_10_per_μm_eV": 3.98, "direct_absorption_at_589_nm_per_μm": 0, "efficiency_of_an_ideal_solar_cell_0.5_μm_thick_by_direct_absorption_percent": 1.3}, "ground_state": {"method": "r²SCAN+U", "program": "dft", "energy_above_hull_meV_per_atom": 79, "magnetic_order": "antiferromagnetic"}, "notes_on_the_results": {"notes": ["Every transition is moved up by 1.36 eV, which makes the least direct gap 3.41 eV, as in HSE06. The band gap in HSE06 is 3.34 eV, and without phonons nothing is absorbed between the two.", "The transition across r²SCAN+U's least direct gap is forbidden or nearly so: its Kane energy 2|p|²/m is under 0.01 eV. No transition at that point up to 3.0 eV higher has a mean Kane energy of 1 eV.", "Some polarisation reaches 1 per μm at 3.45 eV, and at 3.87 eV all of them do, a spread of 0.42 eV. The first polarisation lies at 39° from a and the last at 30° from a, 69° apart.", "Up to 10 eV, the mean ε₂, smoothed by 0.1 eV, has peaks of 3.6 at 4.3 eV, 3.6 at 5.3 eV and 3.6 at 6.1 eV.", "The remaining notes are on the crystal's structure and ground state.", "Another structure of this formula, one from the Materials Project in space group P4_2/mnm, lies 20 meV per atom below the crystal."]}, "run_times": {"this_property": ["HSE06 single point with band energies (28 atoms, 36 k-points, bands at 8 k-points, spin-polarised): 80 s on 16 vCPUs (Intel Xeon).", "r²SCAN+U single point with independent-particle optics (28 atoms, 168 k-points, 84-point k-mesh for the optics, 175 bands, k·p interpolation between the k-points, spin-polarised): 4.1 min on 16 vCPUs (Intel Xeon).", "r²SCAN+U single point with independent-particle optics (28 atoms, 168 k-points, 1 k-point for the optics, 57 empty bands, spin-polarised): 82 s on 16 vCPUs (Intel Xeon).", "Together these used 1.8 vCPU-hours."]}}